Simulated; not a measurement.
{"material": "amorphous In₃SbTe₂", "nominal_atomic_percent": {"In": 50.0, "Sb": 16.67, "Te": 33.33}, "how_its_cells_were_made": "A learned potential (a NEP) cooled 6 melts of about 102 atoms (starting temperature 1200 K) at 0.7 to 2.1 K/ps, under 0.3 GPa, and another, PET-MAD, annealed them. VASP, in r²SCAN+rVV10 without spin, then relaxed each glass's atoms and volume at 0 K. The melts were cooled under a load, which was chosen to bring six trial glasses near their measured densities. So fast a quench leaves more disorder than a real glass has, and the composition may really crystallise or unmix.", "cell": "Number 6 of 6. One cell's values scatter about the glass's.", "atoms_in_the_cell": {"In": 51, "Sb": 17, "Te": 34}, "structure": {"method": "A learned potential's quench, last relaxed in r²SCAN+rVV10 by our DFT code.", "cubic_cell_side_angstrom": 14.834, "positions_angstrom": {"In": [[9.41, 10.89, 4.53], [1.74, 2.44, 6.1], [10.04, 13.68, 12.92], [1.54, 7.18, 0.33], [10.61, 4.39, 11.9], [4.92, 6.27, 12.5], [9.93, 1.77, 2.82], [1.03, 4.41, 13.48], [0.11, 12.83, 2.43], [6.49, 7.99, 10.81], [12.93, 1.38, 0.21], [14.72, 8.22, 9.39], [14.77, 11.62, 5.14], [5.26, 4.03, 3.42], [13.47, 3.82, 3.2], [11.39, 14.08, 8.89], [3.73, 9.51, 6.81], [10.1, 4.52, 1.59], [14.81, 7.26, 4.49], [7.09, 14.09, 3.18], [5.41, 11.13, 14.11], [9.49, 6.51, 7.09], [0.13, 0.06, 11.99], [12.38, 11.56, 2.27], [13.83, 10.59, 13.59], [4.26, 3.07, 0.03], [6.15, 12.29, 5.37], [9.03, 12.37, 0.41], [1.79, 12.01, 8.4], [11.8, 10.8, 7.68], [10.54, 8.4, 11.48], [3.08, 5.19, 1.63], [12.16, 7.33, 0.54], [8.02, 3.46, 13.03], [8.03, 7.59, 3.56], [7.05, 3.43, 9.73], [3.65, 3.25, 8.06], [14.3, 1.3, 7.3], [8.4, 11.58, 9.35], [1.37, 5.81, 9.81], [7.29, 0.57, 0.6], [3.53, 13.22, 13.94], [12.66, 5.05, 8.7], [8.15, 8.54, 0.66], [6.0, 0.34, 12.62], [2.7, 0.0, 8.16], [5.15, 1.29, 4.41], [6.91, 9.48, 5.56], [8.61, 0.77, 5.63], [4.8, 6.86, 6.28], [1.41, 0.5, 2.4]], "Sb": [[6.96, 5.18, 5.51], [5.07, 3.3, 11.99], [11.09, 1.68, 10.5], [4.43, 8.89, 3.32], [12.47, 5.7, 5.03], [13.5, 4.79, 11.51], [2.19, 7.22, 12.35], [4.53, 10.0, 9.66], [2.73, 10.06, 11.89], [2.27, 3.15, 10.7], [10.4, 3.3, 8.21], [2.81, 6.63, 4.18], [14.25, 2.12, 10.17], [3.7, 9.12, 0.57], [10.77, 6.98, 3.14], [5.88, 12.49, 10.27], [6.36, 2.73, 6.96]], "Te": [[0.86, 1.58, 14.35], [2.83, 14.64, 5.07], [13.29, 7.68, 12.61], [14.49, 8.62, 1.88], [7.95, 8.97, 8.27], [10.85, 11.68, 10.76], [12.97, 13.57, 13.6], [9.52, 6.23, 14.01], [11.56, 1.63, 6.3], [11.95, 7.87, 8.64], [9.44, 12.9, 7.03], [1.42, 3.26, 3.33], [0.79, 9.18, 6.69], [5.53, 13.85, 7.85], [6.77, 11.33, 1.83], [0.22, 4.96, 7.17], [11.03, 10.16, 0.15], [7.61, 9.95, 12.78], [4.2, 6.0, 8.86], [5.56, 6.84, 0.49], [12.88, 1.04, 3.05], [0.26, 10.84, 10.66], [2.78, 14.1, 11.37], [4.11, 0.34, 1.18], [12.26, 9.98, 4.73], [1.55, 11.52, 0.31], [8.46, 0.29, 10.89], [10.12, 1.5, 14.5], [13.11, 4.49, 0.49], [8.73, 5.85, 10.07], [10.08, 13.38, 2.96], [13.91, 13.21, 7.55], [3.43, 11.32, 4.48], [7.06, 3.53, 1.05]]}}, "density": {"method": "The volume that VASP's r²SCAN+rVV10 gave after the learned potential's quench.", "known_error": "It was about 4% under the measured density in 32 chalcogenide glasses and films.", "g_per_cm3": 6.24}, "thermal_conductivity": {"method": "Calculated by the harmonic theory of Allen and Feldman, in r²SCAN+rVV10 without spin, by our plane-wave PAW DFT code. That relaxed the cell's atoms again at its volume, to 0.003 eV/Å, and found its force constants by perturbation theory, at 300 eV and Γ. They were interpolated to 4×4×4 wavevectors. The long-ranged forces of the Born charges are left out in this cell, where the filled and empty levels at that k-point, which may be a defect's, lie within 0.5 eV, and the levels there are smeared by 0.05 eV. A mode's diffusivity sums its couplings to the others by the heat flux, and we gave that sum's delta function a Gaussian's standard deviation of 0.27 meV, which is four spacings of the lower half of the modes. The modes have Bose–Einstein statistics, and the structure is frozen at every temperature. Anharmonicity, the long free paths of sound waves, any electrons' heat and a film's interfaces are left out.", "known_error": "It usually reads low, and it failed its check on changes. For about 35 chalcogenide glasses and films at room temperature, it gave a median of about 0.75 of the measured value, and 0.6 to 1.15 for eight in ten. Most bulk selenides read about 0.7, as did Ge₂Sb₂Te₅, the best-measured film, while one laboratory's films and two Te-rich glasses mostly read high. It followed the changes among bulk Ge–Ga–Se glasses, but among like tellurides it did worse than assuming none. Other temperatures are unchecked, and many such glasses soften or crystallise below 600 K.", "at_300_k_w_per_m_k": 0.192, "along_x_y_and_z_at_300_k_w_per_m_k": [0.197, 0.191, 0.187], "by_temperature_w_per_m_k": {"100 K": 0.179, "150 K": 0.187, "200 K": 0.19, "250 K": 0.191, "300 K": 0.192, "400 K": 0.193, "500 K": 0.193, "600 K": 0.193}}, "notes_on_the_results": {"remarks": ["1 of the 6 melts showed Bragg peaks at first, and ended amorphous only when cooled again, faster."]}, "run_times": ["r²SCAN+rVV10 relaxation, perturbation theory and Allen–Feldman sums in our DFT code (102 atoms): 2,790 s on 16 vCPUs (AMD EPYC)."]}